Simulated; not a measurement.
{"film": "amorphous In–Ga–Zn oxide (In:Ga:Zn = 1:3:2)", "defect": "one Cl in place of an O", "series": "Cl atoms in place of O in amorphous In–Ga–Zn oxide (In:Ga:Zn = 1:3:2), from site to site", "method": "Plane-wave PAW DFT in our DFT code, at the one k-point (¼, ¼, ¼) and at the film's own fixed lattice. r²SCAN found the structures, with the middle of a smooth cutoff at 330 eV in the searches and then at 540 eV. HSE06, DD-PBE0 and HISS are single points at those structures, at 510 eV. DD-PBE0 has 1/ε∞ = 0.294 of exact exchange, by the film's calculated ε∞, and HISS is a double range-separated hybrid. An even number of electrons was relaxed without spin, and then tested for a lower magnetic state in r²SCAN, but not in the hybrids. \"HSE06, relaxed\" is no single point, but has each structure converged again in HSE06. At each charge DFT relaxed starting structures about the site. Where a first round of those gave a form of the wanted sort, with an even number of electrons, a learned potential proposed more. The lowest form of that sort was taken, which needn't be the lowest in the cell. Where hops were searched, it then settled, step by step, into any lower minimum that it reaches with its charge kept, either over less than 0.2 eV or, if that minimum is no hop away, by a way no higher than its lowest hop. The film wasn't annealed about it. At +1 it's the ion Cl⁻ at the chosen O's site, or within 2.5 Å of it. At −1, r²SCAN searched for a form that traps two further electrons on metals, of which one lies within 4.2 Å of that site or of the ion. Where there is none, or the level (+1/−1) lies over the conduction edge, it's a shallow donor as far as this search shows, and any such trap is at most metastable. Its starts had the ion at or beside its site, so that form and level are for an ion that has had no time to diffuse away. Parting into a neutral vacancy and a distant ion is often lower, and is estimated apart, where both were calculated. That adds the vacancy's formation energy to that of the added ion that is its cell's lowest in r²SCAN, with no interaction or barrier. Charge 0 wasn't searched, since all three traps of one electron that we tested gave it to the band in a larger cell. A formation energy has the Fermi level at the same method's conduction edge, counts Cl from ½Cl₂ and O from ½O₂ at rest, and has Kumagai and Oba's correction for a charge's images. A level (q/q′) is the Fermi level at which those charges' lowest forms tie. Unless they say otherwise, levels are counted from the same method's conduction edge in the perfect cell, with its atoms at rest, so a positive one is in the band. The valence edge is that cell's highest filled level, and a level under it means that the holes would rather be in the band. Two charges' forms may lie at different places, and what is calculated from both then includes the energy of that move. The edges are from a 2×2×2 mesh through Γ. Electrons that spread over more than a quarter of the atoms are the band's, and give no value. Atoms' charges and spins, lengths and harmonic wavenumbers are r²SCAN's, the last with all but the defect's own atoms held. A free energy adds the ideal gases, those atoms' modes and an O₂'s spin states, less the chosen O's three modes for each O of the film that those atoms include or replace, and no other change in the film's vibrations or edges. To see whether the glass itself had relaxed, each of r²SCAN's forms was undone and relaxed, which can miss a gain. A form one hop away wasn't, and may include one. It's the end of a hop that was recorded, and others may end lower. In, Ga and Zn count as bonded to O, F or N within 2.65, 2.35 and 2.5 Å, and to Cl within 0.35 more. Two anions are bonded within 2.1 Å, or 2.3 with Cl. A metal's count of O leaves out an added O₂. Its bond to O is broken or made if it passes that length by 0.15 Å on both sides. Coordinates are in Å from the middle of the defect's anions, or from the O that has most of a lone hole, as are a form's distances to the chosen site and to other forms. The film's change leaves out any atom that is added or taken out, with its bonds.", "film's_making": "The film is modelled by 8 cubic, periodic and stoichiometric cells of 168 atoms, with no surface and no hydrogen of their own. A learned potential cooled each from a melt, at 10 K/ps from 1,900 to 700 K, at no pressure. r²SCAN relaxed the cells to zero pressure, though a cube keeps a shear stress of about 1 GPa, and aged them: it put a vacancy (neutral, and +2) or a proton at each O, or a hydride beside each metal atom, relaxed, undid that and relaxed again, and kept any form that was over 0.04 eV lower with no O–O or metal–metal bond. A wider search can still find lower ones. A sputtered or ALD film isn't made so, and its structure may differ.", "known_errors": "At 30 sites of ten such defects in three compositions, r²SCAN's search was repeated with up to twice the starts and other random shakes. Of their 55 forms, 51 kept their energy within 0.05 eV. The other four differed by 0.3 to 0.5 eV (20 to 35% of r²SCAN's mean gap), two each way, so a search can miss a lower form. The two that fell were among the five traps beside F or Cl, so the level (+1/−1) may well be too high, there by 0.15 eV. In cells four times as large, relaxed again in r²SCAN at the lower cutoff and with no new search, 55 formation energies moved by 0.13 eV, and 39 levels by 0.12 (root mean squares; both about 9% of that gap). Those of charged added O, of two holes and of two trapped electrons moved by up to 0.5. At the same structures, 16 r²SCAN levels differed in VASP by 0.04 eV, and 47 formation energies by 0.08 (root mean squares; 3 and 6% of that gap). At 15 sites this defect's formation energy at +1 was higher there, by 0.13 eV (9%) on average, for a reason that we haven't traced. From each method's conduction edge, 27 two-electron levels of added O, and of N, F or Cl in an O's place, lay on average 0.60 eV higher in r²SCAN than in the RPA with G₀W₀'s edge, and 0.42 higher in HSE06 (20 and 14% of G₀W₀'s gap). DD-PBE0's and HISS's differed from the RPA's by 2 and 4% of it (root mean squares).", "lab_check": "No energy or level of this defect in an amorphous film was compared with a measurement, so those and their trends with composition are unchecked. In crystals, the enthalpies of making ZnCl₂, GaCl₃ and InCl₃ from their metals' oxides and Cl₂, with O₂ given off, were compared with measured ones, at 298 K and with r²SCAN's harmonic modes. HSE06's were 0.06 eV off for each Cl (a root mean square; 25% of these small enthalpies), within our bar of 0.2 eV, r²SCAN's 28%, DD-PBE0's 24% and HISS's 9%. HSE06's changes between metals were off by 12% of the measured changes, within our bar of 50%. None has dispersion, which would lower these open crystals, so errors may cancel there. HSE06's gap of amorphous InGaZnO₄ is 21% under measured ones, and DD-PBE0's and HISS's are 8 to 9% over.", "cell": {"atoms": "In12 Ga36 Zn24 O96", "side_Å": 12.82, "film's_density_g/cm³": 5.48}, "site": "cell 1, site 145 (Ga2Zn), an O that was chosen at random, apart from its cell's others", "that_O_in_the_perfect_film": {"its_metals_(and_how_many_O_each_has)": "Ga at 1.82 Å (4 O), Ga at 1.88 Å (4 O), Zn at 1.94 Å (4 O)", "Bader_charge_e": -1.31, "electron's_potential_energy_over_the_mean_at_O_eV": -0.2, "atoms_within_3.5_Å_of_it_xyz": "O 0.00 0.00 0.00; Ga 1.64 -0.39 0.68; Ga -1.20 0.41 1.38; Zn -1.09 -0.95 -1.30; O -2.32 1.20 0.13; O 1.28 -0.19 2.47; O -1.62 -1.29 2.01; O 2.84 0.77 0.00; O 2.34 -2.05 0.34; Ga -1.54 2.72 -0.63; O -0.54 -2.95 -1.26; O 0.16 3.00 -1.28; O -1.19 -0.33 -3.11; O -1.15 1.54 2.79; In 2.09 2.67 -0.34; O -2.82 -1.82 -0.65"}, "cell's_gap_eV": {"r²SCAN": 1.62, "HSE06": 2.77, "DD-PBE0": 3.9, "HISS": 3.68, "HSE06, relaxed": 2.83}, "calculated_static_permittivity_in_the_correction": 11.3, "charges": [{"charge": "+1", "starting_structures": "26", "it_is": "a chloride ion", "its_anions": [{"atom": "Cl", "its_metals_(and_how_many_O_each_has)": "Ga at 2.22 Å (3 O), Zn at 2.39 Å (4 O)", "Bader_charge_e": -0.63}], "from_the_chosen_site_Å": 1.75, "film's_change": {"furthest_move": "O by 0.90 Å", "move_over_0.5_Å": "2 O", "bonds_broken": "1 In–O and 1 Ga–O", "bonds_made": "2 Ga–O and 1 Zn–O"}, "atoms_within_3.5_Å_xyz": "Cl 0.00 0.00 0.00; Ga 0.81 -0.38 2.04; Zn -2.30 -0.64 0.20; O -2.23 -0.35 -1.72; O 2.01 0.94 1.91; O -2.45 0.91 1.51; O 2.88 -0.96 -0.40; Zn -0.70 -1.32 -2.68; O 0.60 -2.47 -1.80; O -0.59 3.10 0.20; O -1.38 -2.87 0.30; O 2.09 2.36 -0.72; In 1.30 2.75 1.21; O 1.60 -2.01 2.03; Ga 3.20 0.89 -0.78; O -0.29 -0.18 3.45", "its_own_atoms'_wavenumbers_cm⁻¹": [319, 212, 153], "formation_energy_eV": {"r²SCAN": 1.96, "HSE06": 2.32, "DD-PBE0": 2.78, "HISS": 2.79, "HSE06, relaxed": 2.36}, "of_which_the_images'_correction_in_r²SCAN_eV": 0.1, "to_add_for_a_free_energy_eV": {"against": "1 bar of Cl₂ and 0.2 bar of O₂", "100 °C": -0.05}}, {"charge": "−1", "starting_structures": "48, of which 29 shared their charge with a band, or had no bond to hold it and 1 trapped their charge on other atoms", "it_is": "a chloride ion, with two electrons trapped near it", "its_anions": [{"atom": "Cl", "its_metals_(and_how_many_O_each_has)": "Zn at 2.44 Å (4 O), Ga at 2.45 Å (4 O), Zn at 2.64 Å (4 O)", "Bader_charge_e": -0.68}], "trapped_electrons": {"of_the_highest_filled_level": "Ga with 3 O has 18% (and gains 0.67 e), Ga with 3 O has 12% (and gains 0.48 e)", "closest_of_those_metals": "Ga–Ga at 2.52 Å, against 3.04 in the perfect film"}, "from_the_chosen_site_Å": 3.07, "film's_change": {"furthest_move": "O by 0.42 Å"}, "atoms_within_3.5_Å_xyz": "Cl 0.00 0.00 0.00; Zn -1.21 -1.56 -1.42; Ga 2.37 0.48 0.40; Zn 0.31 2.44 -0.97; O 1.61 2.27 0.45; O 2.41 -1.47 0.71; O -2.85 -0.70 -0.39; O -0.02 -2.92 -0.62; O -1.58 1.99 -1.57; O 1.26 0.40 2.68; O 0.11 -0.76 -2.90; O -1.27 2.62 1.39; Ga 1.81 -2.61 -0.65; Ga -0.13 -0.70 3.23; Zn -0.86 0.94 -3.07; Zn -2.78 -1.20 1.44; Zn 2.02 0.08 -2.77; In 0.67 2.36 2.39", "its_own_atoms'_wavenumbers_cm⁻¹": [269, 210, 145], "trapped_electrons'_Kohn–Sham_level_from_the_conduction_edge_eV": {"r²SCAN": -1.05, "HSE06": -1.8, "DD-PBE0": -2.82, "HISS": -2.43, "HSE06, relaxed": -1.84}, "formation_energy_eV": {"r²SCAN": 2.98, "HSE06": 2.95, "DD-PBE0": 2.52, "HISS": 2.92, "HSE06, relaxed": 2.91}, "of_which_the_images'_correction_in_r²SCAN_eV": 0.13, "to_add_for_a_free_energy_eV": {"against": "1 bar of Cl₂ and 0.2 bar of O₂", "100 °C": -0.06}}], "between_the_charges'_forms_in_r²SCAN_Å": {"+1 and −1": 1.4}, "levels_from_the_conduction_edge_eV": {"(+1/−1)": {"r²SCAN": 0.51, "HSE06": 0.31, "DD-PBE0": -0.13, "HISS": 0.07, "HSE06, relaxed": 0.27}}, "stablest_of_these_charges_at_the_conduction_edge,_before_any_hop": {"r²SCAN": "+1", "HSE06": "+1", "DD-PBE0": "−1", "HISS": "+1", "HSE06, relaxed": "+1"}, "those_methods_agree_on_it": false, "formation_energy_of_this_site's_bare_vacancy,_before_any_settling_elsewhere,_by_charge_eV": {"+2": {"r²SCAN": 4.46, "HSE06": 4.87, "DD-PBE0": 5.94, "HISS": 6.16, "HSE06, relaxed": 4.95}, "0": {"r²SCAN": 3.6, "HSE06": 3.48, "DD-PBE0": 3.57, "HISS": 3.84, "HSE06, relaxed": 3.49}}, "energy_of_filling_it_from_½Cl₂,_with_electrons_at_the_conduction_edge_eV": {"from charge 0 to +1": {"r²SCAN": -1.64, "HSE06": -1.16, "DD-PBE0": -0.79, "HISS": -1.05, "HSE06, relaxed": -1.13}, "from charge +2 to +1": {"r²SCAN": -2.5, "HSE06": -2.55, "DD-PBE0": -3.16, "HISS": -3.37, "HSE06, relaxed": -2.59}}, "if_it_parts_into_that_vacancy_and_a_distant_ion": {"added_ions_compared_in_this_cell": 1, "formation_energy_of_the_lowest_at_−1_eV": {"r²SCAN": -1.18, "HSE06": -1.03, "DD-PBE0": -1.56, "HISS": -1.49, "HSE06, relaxed": -1.07}, "its_sum_with_the_neutral_vacancy's_eV": {"r²SCAN": 2.42, "HSE06": 2.45, "DD-PBE0": 2.01, "HISS": 2.35, "HSE06, relaxed": 2.43}, "that_sum_over_the_searched_form_at_−1_eV": {"r²SCAN": -0.56, "HSE06": -0.49, "DD-PBE0": -0.5, "HISS": -0.57, "HSE06, relaxed": -0.48}, "level_(+1/−1)_with_that_sum,_from_the_conduction_edge_eV": {"r²SCAN": 0.23, "HSE06": 0.07, "DD-PBE0": -0.39, "HISS": -0.22, "HSE06, relaxed": 0.03}}, "notes": ["At charge −1 the ion lies 3.1 Å from its site, so that form may be better seen as an added ion near a neutral vacancy.", "In r²SCAN, HSE06, HISS and relaxed HSE06 it's a shallow donor here, unless the ion can leave its site behind, and this form at −1 is at most metastable."], "note_on_the_runs": "A run of rough relaxations has up to four, with the time of all and the steps of the longest.", "run_times": ["rough r²SCAN relaxations of a search, in our DFT code, 30 runs (168 atoms): 105 to 3,342 s each on 4 vCPUs (AMD EPYC, Intel Xeon).", "relaxations with a learned potential, and not DFT (168 atoms): 5 s on one shared H100.", "r²SCAN relaxation and single point, in our DFT code, 2 runs (168 atoms): 392 to 531 s each on 8 vCPUs (Intel Xeon).", "single points in HSE06, DD-PBE0, HISS, with the search for lower states, in our DFT code, 2 runs (168 atoms): 42 to 71 s each on one H100.", "HSE06 relaxation and single point, in our DFT code, 2 runs (168 atoms): 22 to 28 s each on one H100.", "r²SCAN force constants by finite differences, in our DFT code, 2 runs (168 atoms): 194 to 409 s each on 8 vCPUs (AMD EPYC, Intel Xeon).", "the molecule Cl₂ in each method, with its modes, in our DFT code (2 atoms): 507 s on 8 vCPUs (Intel Xeon).", "the molecule O₂ in each method, in our DFT code (2 atoms): 68 s on one H200.", "r²SCAN force constants by finite differences, in our DFT code (168 atoms): 12 s on one H200.", "rough r²SCAN relaxations of a search, in our DFT code (168 atoms): 8 s on one H200.", "r²SCAN relaxation and single point, in our DFT code (168 atoms): 15 s on one H200.", "single points in HSE06, DD-PBE0, HISS, with the search for lower states, in our DFT code (168 atoms): 44 s on one H200.", "HSE06 relaxation and single point, in our DFT code (168 atoms): 25 s on one H200.", "single points in r²SCAN, HSE06, DD-PBE0, HISS, with the search for lower states, in our DFT code (168 atoms): 123 s on one H200.", "single points in HSE06, with the search for lower states, in our DFT code (168 atoms): 35 s on one H200."]}